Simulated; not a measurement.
{"formula": "LiBaPuO3", "space_group": "P2_1/m", "property": "band gap", "method": {"name": "HSE06, without phonons or spin–orbit coupling", "program": "dft", "known_error": "We have no test on such magnets, and in our tests on four magnetic dioxides of actinides HSE06 missed the measured gap by 0.3 eV on average."}, "notes": ["HSE06 with spin–orbit coupling isn't set up here for magnets.", "Spin–orbit coupling, which is left out, splits a partly filled f shell, and may change this gap markedly.", "The remaining notes are on the crystal's structure and ground state.", "A partly filled 5f shell has several states in r²SCAN, and a calculation can end in one that is up to 0.1 eV per atom above the lowest, with another gap and another ranking of the magnetic orders.", "r²SCAN puts the filled 5f levels of plutonium too high and the empty ones too low, so the real gap may be much wider than r²SCAN's, as it was by 1.5 to 2 eV in our tests of three dioxides.", "The ground state's two gaps alone don't show whether spin–orbit coupling has inverted the bands.", "r²SCAN can choose the wrong magnetic order, or give one to a crystal that really has none."], "caution": "The crystal's structure or ground state is in some doubt; see the notes after the results.", "values": {"band_gap_eV": 1.65, "gap_type": "direct", "valence_top_at": "Γ", "conduction_bottom_at": "Γ", "least_direct_gap_eV": 1.65, "band_gap_with_spin_orbit_eV": null}, "structure": {"cell": {"a": 7.416, "b": 3.55, "c": 7.52, "beta": 102.78}, "sites": [["Li", "2e", 0.0915, 0.25, 0.0785], ["Ba", "2e", 0.7336, 0.25, 0.185], ["Pu", "2e", 0.6753, 0.25, 0.6643], ["O", "2e", 0.3472, 0.25, 0.5601], ["O", "2e", 0.3555, 0.25, 0.133], ["O", "2e", 0.978, 0.25, 0.8288]], "relaxed_in": "r²SCAN", "starting_structure": "a calculated one from the Alexandria database"}, "ground_state": {"method": "r²SCAN", "program": "dft", "energy_above_hull_meV_per_atom": 15, "band_gap_eV": 0.48, "band_gap_with_spin_orbit_eV": 0.16, "magnetic_order": "antiferromagnetic"}, "notes_on_the_results": {"notes": ["The remaining notes are on the crystal's structure and ground state.", "The ground state's moments on plutonium are the spins alone, without the orbital moments that spin–orbit coupling brings. The real moments on plutonium, and their order, may be quite different, or they may vanish.", "A distortion to a lower symmetry strains the crystal by up to 0.5% and shifts atoms by up to 0.02 Å, which is averaged out in the structure that is given."]}, "run_times": {"this_property": ["HSE06 single point with band energies, 2 runs (12 atoms, 48 k-points, bands at 4 k-points, spin-polarised): 8.6 to 16 min each on 16 vCPUs (Intel Xeon).", "PBEsol+U single point, 2 runs (12 atoms, 12 k-points, spin-polarised): 16 s to 1.8 min each on 4 vCPUs (Intel Xeon).", "PBEsol+U search for the lowest filling of the orbitals (12 atoms, 12 k-points, spin-polarised, light settings): 84 s on 4 vCPUs (Intel Xeon).", "Together these used 6.7 vCPU-hours."]}}